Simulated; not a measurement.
{"material": "amorphous Al₂Mg₂O₅ on Ge", "family": "amorphous insulators on silicon, germanium and other cubic channels", "design": {"channel": "Ge", "host": "Mg", "guest": "Al", "share": 0.5, "nitrogen": 0}, "what": "one periodic stack of amorphous Al₂Mg₂O₅ and Ge(001), with two interfaces", "formula": "Al34Mg34Ge88O101", "method": "A stack is periodic, with two abrupt interfaces on Ge(001), and has no native oxide, interlayer, hydrogen or fixed charge. The insulator has just enough extra anions to take the electrons of the faces' cut bonds. The insulator was melted and quenched between the faces by the learned potential PET-MAD, with every mass set to 25 u, under restraints that keep the channel whole, its back bonds free of anions, the anions apart and the film unpolarised. Then r²SCAN relaxed it for up to about eight steps at one k-point, with the channel's inner planes held, and lined up the two sides by the potentials at their atoms. The insulator's edges are medians over 6 cells of the glass alone, which PET-MAD quenched and r²SCAN relaxed. They are from PBE0 with 1/ε∞ of exact exchange, in one snapshot of PET-MAD's zero-point and 300 K vibrations. The channel's edges are HSE06's at r²SCAN's lattice, with the valence edge raised as spin–orbit coupling raises r²SCAN's. The code is our DFT code, but for the channel's lattice and spin–orbit shift and the glass's ε∞, which are VASP's.", "check_against_measurements": {"summary": "This method failed its check, against internal photoemission from one group on 12 channels and photoemission from seven groups on silicon. Between channels, a change in the insulator's conduction edge over the channel's valence edge was 0.68 eV off (root mean square), where 0.5 was allowed and predicting no change gives 0.70. A change of insulator was 0.69 eV off for electrons, against 0.64, and 0.87 for holes, against 0.92. Without silica, both were about twice as far off as predicting no change. Against internal photoemission, the conduction edges of insulators other than silica lay 0.5 eV too low on silicon, on average, and 0.5 eV too high on germanium. Barriers for holes were 0.7 eV too high on average, and Al₂O₃'s and HfO₂'s on silicon 0.9 to 2.3 eV too high. Nine of the alloy channels weren't compared, SiGe among them. The channel's gap, which the barrier for electrons subtracts, is unchecked, as are the density, the permittivity and the bonds.", "properties": {}}, "caveats": ["The potential feels no long-range field, and it sets where the ions near the interface end up, and so the interface's dipole. Melting eight pairs again in r²SCAN moved their mean barriers by up to 0.7 eV, and the standard errors leave that out.", "A stack has a gap if r²SCAN gives it over 0.3 eV at its one k-point. The others are averaged in, and the mean is unsound if they are the majority.", "By our own rule, a cell is partly crystallised if its cations' strongest Bragg peak is over half a perfect crystal's. Glassy ones have 0.15 to 0.4 of it, and some lie between.", "The hybrid's gaps of these glasses can miss those of real films by about 2 eV either way. Silica's is 9.9 eV against a measured 8.9 (Afanas'ev and Stesmans, 2000)."], "against_photoemission": "This very pair wasn't compared. In the check's Al₂O₃ on Ge, the insulator's conduction edge over the channel's valence edge is 0.58 eV above one group's measured value, and the barrier for holes is 0.48 eV above what follows from that group's gap of the insulator. This design may miss by another amount.", "this_stack": {"electron_barrier_ev": 2.443, "hole_barrier_ev": 3.529, "r2scan_gap_at_one_k_point_ev": 0.924}, "mean_of_all_stacks": {"electron_barrier_ev": 2.517, "hole_barrier_ev": 3.456, "percent_with_a_gap": 90.0}, "partly_crystallised": false, "strongest_bragg_peak_of_the_cations": 0.153, "mean_atom_of_the_channel_faces": {"bonds_to_insulator_anions": 2.0, "bonds_to_insulator_cations": 0.125, "bonds_along_the_face": 0.0, "share_with_under_four_bonds": 0.0}, "largest_force_left_ev_angstrom": 0.111, "quench_ps": 13.8, "structure_from_learned_potential": {"lattice_angstrom": [[11.361, 0.0, 0.0], [0.0, 11.361, 0.0], [0.0, 0.0, 32.348]], "sites_fractional": [["Ge", 0.9828, 0.9848, 0.4375], ["Ge", 0.283, 0.2852, 0.4383], ["Ge", 0.972, 0.4683, 0.4447], ["Ge", 0.2682, 0.772, 0.4375], ["Ge", 0.5585, 0.0533, 0.4407], ["Ge", 0.7644, 0.2669, 0.4301], ["Ge", 0.4946, 0.4963, 0.4327], ["Ge", 0.7595, 0.7804, 0.442], ["Ge", 0.1239, 0.3793, 0.3978], ["Ge", 0.3887, 0.1324, 0.3986], ["Ge", 0.1286, 0.8805, 0.3946], ["Ge", 0.3704, 0.6282, 0.3937], ["Ge", 0.6269, 0.3815, 0.3899], ["Ge", 0.8823, 0.1269, 0.3926], ["Ge", 0.631, 0.8889, 0.395], ["Ge", 0.8701, 0.6245, 0.4018], ["Ge", 0.0077, 0.2529, 0.3514], ["Ge", 0.2562, 0.0062, 0.3532], ["Ge", 0.9997, 0.7479, 0.3543], ["Ge", 0.2467, 0.5019, 0.3515], ["Ge", 0.5021, 0.2515, 0.3501], ["Ge", 0.7548, 0.0042, 0.3497], ["Ge", 0.5015, 0.7556, 0.3529], ["Ge", 0.7554, 0.5082, 0.3513], ["Ge", 0.125, 0.125, 0.3073], ["Ge", 0.375, 0.375, 0.3073], ["Ge", 0.125, 0.625, 0.3073], ["Ge", 0.375, 0.875, 0.3073], ["Ge", 0.625, 0.125, 0.3073], ["Ge", 0.875, 0.375, 0.3073], ["Ge", 0.625, 0.625, 0.3073], ["Ge", 0.875, 0.875, 0.3073], ["Ge", 0.0, 0.0, 0.2634], ["Ge", 0.25, 0.25, 0.2634], ["Ge", 0.0, 0.5, 0.2634], ["Ge", 0.25, 0.75, 0.2634], ["Ge", 0.5, 0.0, 0.2634], ["Ge", 0.75, 0.25, 0.2634], ["Ge", 0.5, 0.5, 0.2634], ["Ge", 0.75, 0.75, 0.2634], ["Ge", 0.125, 0.375, 0.2195], ["Ge", 0.375, 0.125, 0.2195], ["Ge", 0.125, 0.875, 0.2195], ["Ge", 0.375, 0.625, 0.2195], ["Ge", 0.625, 0.375, 0.2195], ["Ge", 0.875, 0.125, 0.2195], ["Ge", 0.625, 0.875, 0.2195], ["Ge", 0.875, 0.625, 0.2195], ["Ge", 0.0, 0.25, 0.1756], ["Ge", 0.25, 0.0, 0.1756], ["Ge", 0.0, 0.75, 0.1756], ["Ge", 0.25, 0.5, 0.1756], ["Ge", 0.5, 0.25, 0.1756], ["Ge", 0.75, 0.0, 0.1756], ["Ge", 0.5, 0.75, 0.1756], ["Ge", 0.75, 0.5, 0.1756], ["Ge", 0.125, 0.125, 0.1317], ["Ge", 0.375, 0.375, 0.1317], ["Ge", 0.125, 0.625, 0.1317], ["Ge", 0.375, 0.875, 0.1317], ["Ge", 0.625, 0.125, 0.1317], ["Ge", 0.875, 0.375, 0.1317], ["Ge", 0.625, 0.625, 0.1317], ["Ge", 0.875, 0.875, 0.1317], ["Ge", 0.0122, 0.9907, 0.0875], ["Ge", 0.2577, 0.2462, 0.0871], ["Ge", 0.009, 0.4992, 0.0864], ["Ge", 0.251, 0.7464, 0.0864], ["Ge", 0.5068, 0.9982, 0.0873], ["Ge", 0.7567, 0.243, 0.0868], ["Ge", 0.5133, 0.4924, 0.0876], ["Ge", 0.7537, 0.7446, 0.087], ["Ge", 0.1493, 0.3828, 0.0433], ["Ge", 0.3879, 0.1254, 0.0426], ["Ge", 0.1292, 0.8675, 0.0384], ["Ge", 0.3944, 0.6281, 0.0481], ["Ge", 0.6414, 0.3698, 0.0406], ["Ge", 0.8921, 0.118, 0.046], ["Ge", 0.6353, 0.8754, 0.0442], ["Ge", 0.8855, 0.6268, 0.0424], ["Ge", 0.015, 0.2555, 0.0061], ["Ge", 0.2851, 0.9771, 0.0003], ["Ge", 0.9782, 0.7655, 0.9916], ["Ge", 0.3015, 0.4939, 0.0007], ["Ge", 0.4963, 0.2664, 0.9965], ["Ge", 0.7818, 0.9807, 0.0033], ["Ge", 0.4989, 0.7628, 0.0015], ["Ge", 0.7955, 0.4742, 0.9994], ["O", 0.9126, 0.3915, 0.7186], ["Al", 0.2203, 0.0259, 0.8326], ["Al", 0.3784, 0.9012, 0.6365], ["Mg", 0.8224, 0.1171, 0.6842], ["O", 0.0674, 0.2262, 0.9559], ["Mg", 0.9831, 0.7675, 0.5841], ["Mg", 0.4918, 0.3347, 0.9007], ["O", 0.0541, 0.3998, 0.5855], ["O", 0.4657, 0.1989, 0.6337], ["Mg", 0.5374, 0.8439, 0.784], ["O", 0.9249, 0.1409, 0.58], ["O", 0.8914, 0.8644, 0.4506], ["Al", 0.8633, 0.649, 0.6644], ["Mg", 0.3467, 0.6049, 0.6014], ["O", 0.9352, 0.7214, 0.8212], ["O", 0.3892, 0.3945, 0.4579], ["O", 0.9891, 0.7505, 0.6488], ["Mg", 0.2872, 0.754, 0.8537], ["O", 0.2726, 0.8894, 0.6758], ["Mg", 0.468, 0.3508, 0.6018], ["O", 0.0355, 0.0274, 0.487], ["O", 0.4223, 0.7613, 0.8928], ["O", 0.479, 0.0991, 0.7455], ["Mg", 0.5651, 0.0912, 0.8371], ["O", 0.5243, 0.9264, 0.8335], ["Al", 0.1867, 0.2459, 0.6859], ["Mg", 0.9481, 0.684, 0.8823], ["Mg", 0.4446, 0.6078, 0.9221], ["Mg", 0.687, 0.6029, 0.7337], ["Al", 0.3192, 0.2385, 0.8461], ["O", 0.7579, 0.5265, 0.7831], ["O", 0.1945, 0.7484, 0.4861], ["O", 0.2017, 0.5944, 0.6367], ["Mg", 0.6865, 0.644, 0.9185], ["O", 0.4436, 0.7878, 0.5268], ["O", 0.2942, 0.9995, 0.5125], ["Mg", 0.1445, 0.0172, 0.6946], ["O", 0.3153, 0.0062, 0.6032], ["O", 0.5644, 0.5702, 0.4712], ["O", 0.7185, 0.0698, 0.967], ["Mg", 0.1471, 0.6162, 0.924], ["O", 0.5328, 0.5032, 0.713], ["Mg", 0.0628, 0.2373, 0.5965], ["O", 0.1095, 0.4553, 0.9071], ["Mg", 0.1423, 0.995, 0.5981], ["O", 0.3903, 0.844, 0.7551], ["Mg", 0.9847, 0.3647, 0.9305], ["O", 0.5166, 0.4772, 0.8013], ["Al", 0.7931, 0.1893, 0.6009], ["Mg", 0.4916, 0.5895, 0.5238], ["O", 0.8347, 0.7491, 0.5558], ["Al", 0.0769, 0.6621, 0.8135], ["Mg", 0.149, 0.9033, 0.5088], ["O", 0.8433, 0.269, 0.6451], ["O", 0.2076, 0.2147, 0.6331], ["Al", 0.8318, 0.072, 0.788], ["O", 0.7838, 0.5029, 0.5631], ["Al", 0.7899, 0.2234, 0.8659], ["O", 0.0465, 0.9859, 0.6453], ["O", 0.8716, 0.8741, 0.9771], ["O", 0.3829, 0.8598, 0.9812], ["O", 0.131, 0.6704, 0.8658], ["O", 0.3648, 0.3309, 0.7544], ["O", 0.2612, 0.0317, 0.9503], ["O", 0.5342, 0.2157, 0.9462], ["O", 0.1266, 0.1215, 0.5555], ["O", 0.2612, 0.6485, 0.7178], ["O", 0.3621, 0.5215, 0.8797], ["O", 0.8849, 0.9297, 0.7778], ["Mg", 0.6825, 0.1158, 0.5196], ["O", 0.7153, 0.2487, 0.5579], ["Mg", 0.8011, 0.8291, 0.7393], ["Al", 0.0756, 0.5299, 0.6137], ["Mg", 0.9512, 0.4849, 0.5455], ["O", 0.322, 0.5428, 0.5423], ["O", 0.682, 0.1262, 0.8819], ["Al", 0.7506, 0.8624, 0.5338], ["Al", 0.6685, 0.3965, 0.5663], ["O", 0.2708, 0.1274, 0.7119], ["O", 0.0523, 0.8837, 0.7197], ["O", 0.1992, 0.3884, 0.7024], ["O", 0.5607, 0.6835, 0.9608], ["Al", 0.7404, 0.6469, 0.5805], ["O", 0.0464, 0.9066, 0.5579], ["Al", 0.9685, 0.0419, 0.5399], ["Al", 0.5223, 0.7838, 0.5722], ["O", 0.4028, 0.3859, 0.9799], ["O", 0.0975, 0.0123, 0.8007], ["O", 0.7822, 0.5226, 0.949], ["Mg", 0.7088, 0.8951, 0.6325], ["Al", 0.2553, 0.1431, 0.5275], ["Al", 0.495, 0.4056, 0.7521], ["O", 0.6785, 0.0832, 0.7893], ["Mg", 0.0496, 0.1746, 0.8206], ["Mg", 0.1678, 0.6036, 0.5203], ["O", 0.5372, 0.0178, 0.4945], ["O", 0.3339, 0.6455, 0.8057], ["O", 0.8452, 0.3186, 0.904], ["Al", 0.5506, 0.8481, 0.8785], ["O", 0.8631, 0.3569, 0.4607], ["Al", 0.6673, 0.4152, 0.802], ["Mg", 0.7611, 0.6788, 0.8245], ["O", 0.8138, 0.5761, 0.8753], ["Al", 0.8529, 0.408, 0.6689], ["O", 0.6698, 0.7522, 0.7668], ["O", 0.0552, 0.6212, 0.5685], ["Al", 0.0373, 0.8901, 0.7756], ["Mg", 0.2976, 0.5144, 0.6824], ["Mg", 0.9192, 0.5324, 0.7556], ["Al", 0.6201, 0.1629, 0.748], ["Al", 0.5758, 0.1066, 0.6537], ["Mg", 0.3981, 0.9684, 0.715], ["Al", 0.3343, 0.1575, 0.6099], ["O", 0.8608, 0.1562, 0.7432], ["O", 0.7335, 0.514, 0.6767], ["O", 0.4153, 0.7704, 0.6117], ["O", 0.2694, 0.3906, 0.8278], ["O", 0.2863, 0.5845, 0.9566], ["O", 0.5881, 0.6439, 0.5709], ["O", 0.1514, 0.7801, 0.7865], ["Al", 0.4177, 0.9132, 0.4983], ["Mg", 0.1999, 0.1711, 0.9236], ["Al", 0.2411, 0.4243, 0.8838], ["O", 0.6295, 0.3891, 0.6197], ["O", 0.857, 0.6722, 0.7183], ["Mg", 0.3609, 0.9171, 0.9179], ["O", 0.6559, 0.1534, 0.6964], ["Al", 0.351, 0.1779, 0.7553], ["O", 0.1765, 0.1558, 0.8626], ["O", 0.7068, 0.0762, 0.6242], ["O", 0.6703, 0.1672, 0.4604], ["Al", 0.6162, 0.087, 0.9284], ["O", 0.3083, 0.1296, 0.8041], ["O", 0.0114, 0.7057, 0.9425], ["O", 0.7551, 0.7127, 0.6312], ["O", 0.8145, 0.0024, 0.5276], ["O", 0.4727, 0.234, 0.8502], ["O", 0.3489, 0.2312, 0.5617], ["O", 0.6409, 0.8816, 0.5745], ["O", 0.673, 0.7584, 0.8736], ["O", 0.0347, 0.5079, 0.4923], ["O", 0.5056, 0.9653, 0.6612], ["Mg", 0.1801, 0.4087, 0.7663], ["O", 0.7157, 0.3507, 0.846], ["Al", 0.7492, 0.4438, 0.8939], ["O", 0.9439, 0.5227, 0.6458], ["O", 0.6917, 0.7953, 0.4897], ["O", 0.9189, 0.3754, 0.989], ["Al", 0.2895, 0.7296, 0.7617], ["O", 0.3084, 0.2954, 0.9015], ["O", 0.53, 0.9649, 0.916], ["Al", 0.3828, 0.5124, 0.8262], ["O", 0.885, 0.1518, 0.8314], ["O", 0.3853, 0.8721, 0.447], ["O", 0.5247, 0.4107, 0.5457], ["Al", 0.9657, 0.8872, 0.6737], ["Mg", 0.3648, 0.3758, 0.5218], ["O", 0.0736, 0.5399, 0.7818], ["O", 0.6194, 0.3146, 0.762], ["O", 0.2463, 0.255, 0.4903], ["Mg", 0.1715, 0.7375, 0.6775], ["Al", 0.5824, 0.4807, 0.6605], ["O", 0.0712, 0.2801, 0.7763], ["O", 0.049, 0.1812, 0.6957], ["O", 0.8179, 0.9246, 0.6831], ["O", 0.595, 0.4809, 0.904], ["O", 0.268, 0.9203, 0.8653], ["Al", 0.9756, 0.2577, 0.7356], ["O", 0.4312, 0.4911, 0.639]]}, "structure_after_r2scan": {"lattice_angstrom": [[11.361, 0.0, 0.0], [0.0, 11.361, 0.0], [0.0, 0.0, 32.348]], "sites_fractional": [["Ge", 0.971, 0.983, 0.4365], ["Ge", 0.2719, 0.283, 0.4371], ["Ge", 0.9601, 0.464, 0.4441], ["Ge", 0.2556, 0.7703, 0.4371], ["Ge", 0.5469, 0.0498, 0.4398], ["Ge", 0.7532, 0.2627, 0.4288], ["Ge", 0.4844, 0.4934, 0.4335], ["Ge", 0.7523, 0.7792, 0.4409], ["Ge", 0.1156, 0.3789, 0.3973], ["Ge", 0.3814, 0.1328, 0.3983], ["Ge", 0.1201, 0.881, 0.3942], ["Ge", 0.364, 0.6271, 0.3944], ["Ge", 0.6181, 0.3818, 0.3902], ["Ge", 0.874, 0.1255, 0.3918], ["Ge", 0.6246, 0.8873, 0.395], ["Ge", 0.8615, 0.6213, 0.402], ["Ge", 0.0036, 0.2499, 0.3507], ["Ge", 0.2529, 0.0034, 0.3526], ["Ge", 0.9947, 0.7449, 0.3538], ["Ge", 0.2439, 0.4999, 0.3511], ["Ge", 0.4986, 0.2492, 0.3496], ["Ge", 0.7498, 0.0004, 0.349], ["Ge", 0.4972, 0.7531, 0.3526], ["Ge", 0.7513, 0.5046, 0.3507], ["Ge", 0.125, 0.125, 0.3073], ["Ge", 0.375, 0.375, 0.3073], ["Ge", 0.125, 0.625, 0.3073], ["Ge", 0.375, 0.875, 0.3073], ["Ge", 0.625, 0.125, 0.3073], ["Ge", 0.875, 0.375, 0.3073], ["Ge", 0.625, 0.625, 0.3073], ["Ge", 0.875, 0.875, 0.3073], ["Ge", 0.0, 0.0, 0.2634], ["Ge", 0.25, 0.25, 0.2634], ["Ge", 0.0, 0.5, 0.2634], ["Ge", 0.25, 0.75, 0.2634], ["Ge", 0.5, 0.0, 0.2634], ["Ge", 0.75, 0.25, 0.2634], ["Ge", 0.5, 0.5, 0.2634], ["Ge", 0.75, 0.75, 0.2634], ["Ge", 0.125, 0.375, 0.2195], ["Ge", 0.375, 0.125, 0.2195], ["Ge", 0.125, 0.875, 0.2195], ["Ge", 0.375, 0.625, 0.2195], ["Ge", 0.625, 0.375, 0.2195], ["Ge", 0.875, 0.125, 0.2195], ["Ge", 0.625, 0.875, 0.2195], ["Ge", 0.875, 0.625, 0.2195], ["Ge", 0.0, 0.25, 0.1756], ["Ge", 0.25, 0.0, 0.1756], ["Ge", 0.0, 0.75, 0.1756], ["Ge", 0.25, 0.5, 0.1756], ["Ge", 0.5, 0.25, 0.1756], ["Ge", 0.75, 0.0, 0.1756], ["Ge", 0.5, 0.75, 0.1756], ["Ge", 0.75, 0.5, 0.1756], ["Ge", 0.125, 0.125, 0.1317], ["Ge", 0.375, 0.375, 0.1317], ["Ge", 0.125, 0.625, 0.1317], ["Ge", 0.375, 0.875, 0.1317], ["Ge", 0.625, 0.125, 0.1317], ["Ge", 0.875, 0.375, 0.1317], ["Ge", 0.625, 0.625, 0.1317], ["Ge", 0.875, 0.875, 0.1317], ["Ge", 0.0073, 0.9925, 0.0877], ["Ge", 0.254, 0.2474, 0.0879], ["Ge", 0.0047, 0.5008, 0.087], ["Ge", 0.2469, 0.748, 0.0871], ["Ge", 0.5035, 0.9989, 0.0879], ["Ge", 0.7525, 0.2444, 0.0876], ["Ge", 0.5092, 0.4938, 0.0881], ["Ge", 0.7495, 0.7466, 0.0878], ["Ge", 0.1378, 0.3784, 0.044], ["Ge", 0.3785, 0.1216, 0.0435], ["Ge", 0.1184, 0.8634, 0.0387], ["Ge", 0.3835, 0.624, 0.0487], ["Ge", 0.6296, 0.3651, 0.0414], ["Ge", 0.8804, 0.1153, 0.0462], ["Ge", 0.6249, 0.871, 0.0442], ["Ge", 0.8744, 0.6233, 0.0433], ["Ge", 0.9993, 0.255, 0.0074], ["Ge", 0.2714, 0.975, 0.0022], ["Ge", 0.9632, 0.7609, 0.9926], ["Ge", 0.2873, 0.4886, 0.0024], ["Ge", 0.4826, 0.2619, 0.9978], ["Ge", 0.7687, 0.9785, 0.0038], ["Ge", 0.483, 0.7595, 0.0021], ["Ge", 0.7795, 0.4714, 0.0016], ["O", 0.8829, 0.3851, 0.7194], ["Al", 0.1919, 0.0204, 0.8337], ["Al", 0.3522, 0.8959, 0.6355], ["Mg", 0.7911, 0.1099, 0.6844], ["O", 0.046, 0.2229, 0.9568], ["Mg", 0.959, 0.7644, 0.5843], ["Mg", 0.4669, 0.3218, 0.9021], ["O", 0.0281, 0.3954, 0.5858], ["O", 0.4398, 0.1934, 0.6335], ["Mg", 0.5042, 0.836, 0.7837], ["O", 0.9004, 0.1361, 0.5792], ["O", 0.8874, 0.8568, 0.4491], ["Al", 0.836, 0.6434, 0.6653], ["Mg", 0.3208, 0.6003, 0.6014], ["O", 0.9024, 0.7038, 0.823], ["O", 0.3763, 0.3914, 0.4574], ["O", 0.9618, 0.7448, 0.6494], ["Mg", 0.2599, 0.7489, 0.8543], ["O", 0.2438, 0.885, 0.6739], ["Mg", 0.4412, 0.3463, 0.6016], ["O", 0.0174, 0.0263, 0.4867], ["O", 0.3936, 0.7557, 0.8942], ["O", 0.4486, 0.0903, 0.7466], ["Mg", 0.5386, 0.0799, 0.8376], ["O", 0.4961, 0.9157, 0.8342], ["Al", 0.1604, 0.2416, 0.6858], ["Mg", 0.9227, 0.6668, 0.8833], ["Mg", 0.4186, 0.6012, 0.9225], ["Mg", 0.6575, 0.5945, 0.7343], ["Al", 0.2926, 0.2315, 0.8469], ["O", 0.7254, 0.5177, 0.7845], ["O", 0.1781, 0.7446, 0.485], ["O", 0.1748, 0.5903, 0.6363], ["Mg", 0.6612, 0.6341, 0.9195], ["O", 0.4219, 0.7872, 0.5256], ["O", 0.2737, 0.9982, 0.5109], ["Mg", 0.115, 0.0156, 0.6922], ["O", 0.2909, 0.0012, 0.6021], ["O", 0.5512, 0.5633, 0.4734], ["O", 0.7008, 0.0616, 0.9667], ["Mg", 0.1281, 0.6103, 0.924], ["O", 0.5038, 0.4939, 0.7137], ["Mg", 0.0375, 0.2327, 0.5966], ["O", 0.0816, 0.4508, 0.9076], ["Mg", 0.1175, 0.9909, 0.5978], ["O", 0.3557, 0.8407, 0.7554], ["Mg", 0.9578, 0.3575, 0.931], ["O", 0.4848, 0.4693, 0.8026], ["Al", 0.7692, 0.1833, 0.6012], ["Mg", 0.4699, 0.5812, 0.5244], ["O", 0.8095, 0.7444, 0.5569], ["Al", 0.0464, 0.6566, 0.8138], ["Mg", 0.1294, 0.8991, 0.5078], ["O", 0.8156, 0.2636, 0.6455], ["O", 0.1817, 0.2057, 0.6332], ["Al", 0.8048, 0.0644, 0.7879], ["O", 0.7587, 0.4977, 0.5637], ["Al", 0.7625, 0.2152, 0.8662], ["O", 0.0159, 0.9795, 0.6437], ["O", 0.8594, 0.8713, 0.9785], ["O", 0.3664, 0.8563, 0.9831], ["O", 0.1037, 0.6659, 0.8659], ["O", 0.334, 0.3235, 0.7549], ["O", 0.2427, 0.0279, 0.9522], ["O", 0.5156, 0.2072, 0.9475], ["O", 0.1035, 0.1181, 0.5549], ["O", 0.231, 0.6444, 0.7176], ["O", 0.3264, 0.5236, 0.8799], ["O", 0.8582, 0.9209, 0.7785], ["Mg", 0.6645, 0.1115, 0.519], ["O", 0.6912, 0.2429, 0.5582], ["Mg", 0.771, 0.8209, 0.7403], ["Al", 0.0478, 0.5256, 0.6139], ["Mg", 0.927, 0.4811, 0.5453], ["O", 0.2989, 0.5381, 0.5422], ["O", 0.6572, 0.1152, 0.8819], ["Al", 0.7284, 0.8575, 0.5337], ["Al", 0.644, 0.3903, 0.5671], ["O", 0.242, 0.1217, 0.7122], ["O", 0.026, 0.8836, 0.719], ["O", 0.1714, 0.3846, 0.7015], ["O", 0.5373, 0.6792, 0.9605], ["Al", 0.7151, 0.6416, 0.5814], ["O", 0.0253, 0.9014, 0.5569], ["Al", 0.9475, 0.0377, 0.5393], ["Al", 0.4976, 0.7808, 0.5713], ["O", 0.3877, 0.3803, 0.9818], ["O", 0.0702, 0.0083, 0.8014], ["O", 0.7557, 0.5134, 0.9511], ["Mg", 0.6818, 0.8881, 0.6328], ["Al", 0.2319, 0.1403, 0.5266], ["Al", 0.4645, 0.3977, 0.7529], ["O", 0.6514, 0.0744, 0.7892], ["Mg", 0.0231, 0.1709, 0.8206], ["Mg", 0.1456, 0.6011, 0.5204], ["O", 0.5203, 0.0168, 0.4934], ["O", 0.3052, 0.6419, 0.8055], ["O", 0.8164, 0.3083, 0.9055], ["Al", 0.5234, 0.8387, 0.8793], ["O", 0.8514, 0.3523, 0.4596], ["Al", 0.6352, 0.4064, 0.8036], ["Mg", 0.7311, 0.6675, 0.8261], ["O", 0.7849, 0.5635, 0.8773], ["Al", 0.8248, 0.4027, 0.6694], ["O", 0.6366, 0.7448, 0.7662], ["O", 0.0304, 0.6175, 0.5686], ["Al", 0.0115, 0.8899, 0.7742], ["Mg", 0.2694, 0.5111, 0.6821], ["Mg", 0.8892, 0.5249, 0.7575], ["Al", 0.589, 0.1545, 0.7488], ["Al", 0.5492, 0.1007, 0.6537], ["Mg", 0.3657, 0.9631, 0.7144], ["Al", 0.3091, 0.152, 0.6096], ["O", 0.8362, 0.1462, 0.743], ["O", 0.7047, 0.5076, 0.6774], ["O", 0.3894, 0.7657, 0.6104], ["O", 0.2426, 0.3828, 0.8289], ["O", 0.2653, 0.5768, 0.9583], ["O", 0.5639, 0.6413, 0.5706], ["O", 0.118, 0.7748, 0.7862], ["Al", 0.399, 0.9138, 0.4975], ["Mg", 0.177, 0.1648, 0.9247], ["Al", 0.213, 0.4175, 0.8842], ["O", 0.6019, 0.3834, 0.62], ["O", 0.8289, 0.6646, 0.7194], ["Mg", 0.336, 0.9117, 0.9187], ["O", 0.6257, 0.1466, 0.6972], ["Al", 0.3211, 0.1705, 0.756], ["O", 0.1493, 0.1508, 0.8639], ["O", 0.6822, 0.0707, 0.625], ["O", 0.6591, 0.1619, 0.4591], ["Al", 0.5948, 0.0771, 0.929], ["O", 0.2791, 0.1238, 0.8049], ["O", 0.992, 0.6971, 0.9439], ["O", 0.7277, 0.7067, 0.6321], ["O", 0.7947, 0.996, 0.5267], ["O", 0.4449, 0.2201, 0.8524], ["O", 0.3227, 0.2283, 0.5618], ["O", 0.617, 0.8781, 0.5738], ["O", 0.643, 0.7463, 0.8742], ["O", 0.0158, 0.5042, 0.4926], ["O", 0.4787, 0.9593, 0.6608], ["Mg", 0.1501, 0.4035, 0.7652], ["O", 0.6842, 0.3418, 0.8478], ["Al", 0.7195, 0.4327, 0.8959], ["O", 0.9161, 0.5174, 0.6462], ["O", 0.6789, 0.794, 0.4876], ["O", 0.9028, 0.3744, 0.9904], ["Al", 0.2565, 0.7249, 0.7617], ["O", 0.2833, 0.2912, 0.9027], ["O", 0.5069, 0.9559, 0.9171], ["Al", 0.3509, 0.5083, 0.8266], ["O", 0.8578, 0.1463, 0.8312], ["O", 0.3714, 0.8721, 0.4461], ["O", 0.501, 0.4048, 0.5458], ["Al", 0.9368, 0.8825, 0.6736], ["Mg", 0.3427, 0.3713, 0.5214], ["O", 0.046, 0.5333, 0.7825], ["O", 0.5878, 0.3057, 0.7637], ["O", 0.2305, 0.2506, 0.4886], ["Mg", 0.1429, 0.7332, 0.6767], ["Al", 0.5546, 0.4731, 0.6612], ["O", 0.0443, 0.2734, 0.7755], ["O", 0.0224, 0.1778, 0.6946], ["O", 0.789, 0.9174, 0.6837], ["O", 0.5653, 0.4716, 0.9061], ["O", 0.239, 0.9153, 0.8668], ["Al", 0.9479, 0.2509, 0.7349], ["O", 0.4048, 0.4872, 0.6392]]}, "definitions": "The barrier for holes is the channel's valence edge less the insulator's, and that for electrons is the insulator's conduction edge less the channel's. By our own rule, the glass's valence edge passes over one filled level for every 20 anions, which in oxides usually puts it 0.2 to 0.7 eV under the highest, and with nitrogen can put it further. Its conduction edge passes over up to as many empty levels that are spread over fewer than ten atoms.", "run_times": ["r²SCAN and HSE06 on the channel's crystal in our DFT code (8 atoms): 44 s on 16 vCPUs (Intel Xeon).", "melt, quench and vibrations of the glass with PET-MAD, 6 runs (126 atoms): 1,269 to 2,663 s each on 4 vCPUs (AMD EPYC, Intel Xeon).", "r²SCAN relaxation of the glass in our DFT code, 6 runs (126 atoms): 90 to 244 s each on 16 vCPUs (AMD EPYC, Intel Xeon).", "levels of the glass in our DFT code, once with HSE06 and twice with dielectric-dependent PBE0, 6 runs (126 atoms): 185 to 324 s each on 16 vCPUs (AMD EPYC).", "melt and quench of the insulator on the channel with PET-MAD, 10 runs (257 atoms): 629 to 1,171 s each on 16 vCPUs (AMD EPYC, Intel Xeon).", "r²SCAN relaxation of the stack in our DFT code, 10 runs (257 atoms): 228 to 508 s each on 16 vCPUs (AMD EPYC, Intel Xeon)."]}